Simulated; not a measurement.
{"reaction": "[Pb(C₂H₄NO₂)(H₂O)₃]⁺ ⇌ [Pb(C₂H₄NO₂)(OH)(H₂O)] + H₂O + H⁺", "what": "Loss of a proton from Pb(II) with 1 × glycinate, at a net charge of +1", "ligand": {"name": "glycinate", "as_a_neutral_molecule": "C₂H₅NO₂", "SMILES_without_its_movable_protons,_and_with_its_donors_numbered": "[NH2:1]CC([O-:2])=[O:3]"}, "about": "An equilibrium in water at 25 °C and infinite dilution, of the sort that decides what wet etches, cleans and polishes dissolve and keep in solution. A complex here has one central atom, and is given in its lowest form found, with whatever number of bound waters that has. Ions and ligands are crossed to fill series, so many of these species would really precipitate, polymerise or react further, or form too slowly to be seen, and none of that is considered.", "series": ["Loss of a proton from M(II) with 1 × glycinate, at a net charge of +1", "Loss of a proton from Pb(II) with 1 × L, at a net charge of +1", "Loss of a proton from Pb(II) with n × glycinate, at a net charge of +2 − n", "Loss of a proton from Pb(II) with 1 × glycinate, at a net charge of q"], "method": {"solvent": "There are two models of the water, both inside a continuum. The fuller one gives each solute 12 explicit outer waters, beyond any that are bound to its centre. The other has no outer waters. The continuum has no hydrogen bonds, and hydrates small or highly charged ions too weakly, so without outer waters a reaction that neutralises charge is often too favourable by many powers of ten.", "structures": "The learned potential OrbMol-v2, with a cheap continuum and corrections from DFT, searched the number of bound waters, the donors, the protons' places, the shape and the conformation. The lowest forms were then relaxed in B3LYP-D4 by PySCF, in C-PCM water with SMD's radii, with def2-SVP on H to F, def2-TZVP on heavier atoms (less the main groups' f functions), and diffuse functions on N, chalcogens and halogens. They were ranked by their free energy in ωB97M-V, the main method, less 8 kJ/mol for each bound water, which is our estimate of its gain from outer waters. The lowest was given outer waters, as were any close second and any likely form with one or two more bound waters, which may last only among outer ones. The lowest of those was then taken, by that method and the potential's vibrations, or by DFT's own where those were in doubt. It's used in every method. The model with no outer waters uses the form from which that cluster was begun, which needn't be its own lowest. Except under its clusters, a species is described below as it is with no outer waters.", "outer_waters": "The learned potential searched about 250 arrangements of the outer waters on that form, and B3LYP-D4 relaxed the whole of the likeliest cluster in which the solute keeps its protons and ligands. Its vibrations are from one-sided differences of DFT's forces, less the potential's estimate of their anharmonic error. A solute X has the chemical potential of X(H₂O)₁₂, less that of (H₂O)₁₂ at a twelfth of the liquid's concentration. One minimum so stands for the liquid's many arrangements. Bound waters may come off as it relaxes, which leaves more than 12 outer ones, and those further ones are subtracted at water's own chemical potential. The solute's conformation isn't searched again among the waters, so it may keep an inner hydrogen bond that they would really open. A free ligand, or an ion with only water's ligands, usually has the mean of two or three independent searches. Any CCSD(T) value with outer waters is ωB97M-V's, plus what CCSD(T) changes in the reaction without them, in which each proton is for this counted as H₃O⁺ less H₂O. There is none if a species has another form among the waters.", "free_energies": "All methods share the terms for nuclear motion: a rigid rotor with B3LYP-D4's unscaled harmonic vibrations, from differences of its forces, with Grimme's free-rotor entropy for modes under about 100 cm⁻¹. Small imaginary wavenumbers, which waters' nearly free turns often give, count as real. The terms include the spin's multiplicity and the symmetry number, which for a complex and its clusters is that of its donors on the nearest ideal polyhedron, halved if it's chiral and its ligand isn't. A linear complex has the whole molecule's, if that is larger. Other forms, conformers and orbital degeneracy aren't counted. Solutes are at 1 mol/L, and water is the pure liquid.", "energies": "Final energies are single points by PySCF, in the def2-TZVPD basis with density fitting, in SMD's continuum of water at 25 °C, with SMD18's radii for Br and I and at least 2 Å for each metal. Elements past Kr have def2's scalar-relativistic core potentials, and there is no other relativity, no spin–orbit coupling and no counterpoise correction. The second continuum is C-PCM, with 1.2 times the van der Waals radii (1.32 Å for H, and at least 2.4 Å for metals) and no surface tensions. The values in a vacuum are on the same structures. There most ions with two or more negative charges don't bind their last electrons, which only the basis holds in. CCSD(T) is a composite estimate of its basis limit in a vacuum, with ωB97M-V's solvation energy added: Hartree–Fock in quadruple zeta, MP2's correlation extrapolated from triple and quadruple zeta (both by PySCF), and Psi4's DLPNO-CCSD(T) less its local MP2 in triple zeta, with its normal cut-offs, but for a tight one on pairs and looser ones on triples. The bases are jun-cc-pV(n+d)Z for H, B to F and Al to Cl, cc-pwCVnZ for the d block, and aug-cc-pwCVnZ less its highest diffuse shell for the heavier p block, with core potentials from Cu on. The d block's outer cores and the heavier p block's d shells are correlated, and other cores are frozen. On 14 small reactions of ours, the local approximation was 0.014 eV (0.6% of their mean size) from canonical CCSD(T) on average, and at most 0.04 eV (3%), and bound every complex a little too weakly.", "water": "With outer waters, a water molecule's chemical potential is the step from (H₂O)₁₂ to (H₂O)₁₃, by the means of about 16 searches of each. Without them, it's that of one molecule in the continuum, at 55.34 mol/L.", "protons": "With outer waters, the proton's chemical potential is calculated, as the step from (H₂O)₁₂ to H⁺(H₂O)₁₂. Without them it isn't calculated: its hydration free energy is −1112.5 kJ/mol, which Tissandier and colleagues derived from measurements (as given by Kelly, Cramer and Truhlar, J. Phys. Chem. B 111, 408).", "properties": "Charges, spins and Wiberg's bond orders are of ωB97M-V's orbitals in SMD, in intrinsic atomic orbitals that are built on the free atoms' Hartree–Fock orbitals. The frontier levels are that calculation's too, where the lowest empty one is often a diffuse state, and the dipole is about the centre of mass.", "tests": "Of 464 species that were searched again with twice the starts, 13 came out over 14 kJ/mol lower with outer waters, which is 2.5 powers of ten in a constant, and 13 as much higher. The largest fall was 25 kJ/mol. Of 925 searches of outer waters on ions that had several, 1 ended over 25 kJ/mol above their middle one, or the lower of two. Such a stray is left out, but wouldn't be noticed in a complex with a ligand, which nearly always has only one. In 189 reactions with no outer waters, ωB97M-V/def2-QZVPPD was 2.9 kJ/mol from the main method on average (4.2% of their free energies' mean size). In 189 reactions with no outer waters, ωB97M-V by Psi4 was 0.9 kJ/mol from the main method on average (1.3% of their free energies' mean size).", "runs": "The runs below include those on rival forms, whose warnings needn't apply to the forms that are used."}, "results": [{"model": "with 12 outer waters", "equation": "[Pb(C₂H₄NO₂)(H₂O)₃]⁺ ⇌ [Pb(C₂H₄NO₂)(OH)(H₂O)] + H₂O + H⁺", "known_error": "Against 183 pKa values of complexes and oxoacids that were measured, or follow from measured constants, ωB97M-V's values with 12 outer waters were 1.6 powers of ten off on average (26% of their mean size), with a mean error of −0.3. The other methods' average misses were: PBE0-D3(BJ) 2.2, r²SCAN-D4 2.6, CCSD(T) 2.1 (on 81). Between like-charged cases that differ only in the ion or the ligand, the 1548 changes were off by 55% of their measured mean size, and 90% of the 1221 of a power of ten or more had the right sign. Within one oxidation state, the 563 changes were off by 80% of their measured mean size, and 85% of the 362 of a power of ten or more had the right sign. The check of ωB97M-V, whose marks were 2 powers of ten, 50% and 85%, was missed. For the 50 with this case's charges, the mean error was −0.1, with a standard deviation of 2.5. For the 4 with this ion, the mean error was −1.1. Too few have this ligand to give an error for those.", "scatter": "Independent searches of one solute's outer waters scatter by about 6 kJ/mol, which here is a standard deviation of about 1.4 in the value.", "pKa": {"ωB97M-V": 7.0, "PBE0-D3(BJ)": 4.0, "r²SCAN-D4": 3.0, "CCSD(T)": 6.8}, "agreement": "The 4 methods agree in sign, and span 4.0, or 57% of ωB97M-V's value. They share the structures and the model of the water, whose errors aren't in that spread."}, {"model": "with no outer waters", "equation": "[Pb(C₂H₄NO₂)(H₂O)₃]⁺ ⇌ [Pb(C₂H₄NO₂)(OH)(H₂O)] + H₂O + H⁺", "known_error": "Against 184 pKa values of complexes and oxoacids that were measured, or follow from measured constants, ωB97M-V's values with no outer waters were 3.7 powers of ten off on average (61% of their mean size), with a mean error of −1.6. The other methods' average misses were: PBE0-D3(BJ) 3.7, r²SCAN-D4 3.6, LC-ωPBE-D3(BJ) 3.8, CCSD(T) 4.3 (on 98). Between like-charged cases that differ only in the ion or the ligand, the 1583 changes were off by 91% of their measured mean size, and 87% of the 1256 of a power of ten or more had the right sign. Within one oxidation state, the 564 changes were off by 118% of their measured mean size, and 85% of the 363 of a power of ten or more had the right sign. The check of ωB97M-V, whose marks were 2 powers of ten, 50% and 85%, was missed. For the 50 with this case's charges, the mean error was −2.6, with a standard deviation of 3.1. For the 4 with this ion, the mean error was −1.7. Too few have this ligand to give an error for those.", "pKa": {"ωB97M-V": 6.0, "PBE0-D3(BJ)": 8.4, "r²SCAN-D4": 7.1, "LC-ωPBE-D3(BJ)": 8.3, "CCSD(T)": 7.4}, "agreement": "The 5 methods agree in sign, and span 2.4, or 40% of ωB97M-V's value. They share the structures and the model of the water, whose errors aren't in that spread.", "in_another_continuum": {"ωB97M-V in C-PCM": 4.7}}], "free_energy's_parts_kJ_per_mol": {"ωB97M-V energy in a vacuum": 1027.6, "ωB97M-V SMD solvation": 198.3, "the protons' cited hydration": -1112.5, "B3LYP-D4 nuclear motion, with spin and symmetry": -79.4, "total with no outer waters": 34.0, "ωB97M-V change to the model with outer waters": 6.0, "total with 12 outer waters": 40.0}, "species": [{"species": "[Pb(C₂H₄NO₂)(H₂O)₃]⁺", "spin": "singlet", "coordination_number": 5, "shape": "irregular, and nearest to square pyramidal", "opposite_each_other": ["H₂O and H₂O"], "bonds_to_the_centre": [{"donor": "carboxyl O of C₂H₄NO₂", "B3LYP-D4_lengths_Å": [2.424], "ωB97M-V_bond_orders": [0.32]}, {"donor": "amine N of C₂H₄NO₂", "B3LYP-D4_lengths_Å": [2.471], "ωB97M-V_bond_orders": [0.38]}, {"donor": "H₂O", "B3LYP-D4_lengths_Å": [2.632, 2.642, 2.709], "ωB97M-V_bond_orders": [0.2, 0.2, 0.17]}], "ωB97M-V_charges_e": {"Pb": 1.27, "C₂H₄NO₂": -0.58, "H₂O, on average": 0.1}, "most_positive_proton": {"on": "O", "ωB97M-V_charge_e": 0.425, "B3LYP-D4_bond_length_Å": 0.971}, "ωB97M-V_levels_eV": {"highest filled": -9.989, "lowest empty": 0.616}, "ωB97M-V_dipole_D": 14.53, "ωB97M-V_SMD_solvation_energy_kJ_per_mol": -417.4, "CCSD_T1_diagnostic": 0.0144, "B3LYP-D4_zero_point_energy_kJ_per_mol": 367.6, "symmetry_number": 1, "searched": {"relaxations by the learned potential": 528, "constitutions ranked by DFT": 94, "forms that DFT began to relax": 16}, "other_forms": [{"form": "[Pb(C₂H₄NO₂)(H₂O)₂]⁺", "spin": "singlet", "shape": "seesaw", "donors": {"amine N of C₂H₄NO₂": 1, "carboxyl O of C₂H₄NO₂": 1, "H₂O": 2}, "free_energy_above_it_with_no_outer_waters_kJ_per_mol": {"ωB97M-V": -7.5, "PBE0-D3(BJ)": -8.0, "r²SCAN-D4": -4.9, "LC-ωPBE-D3(BJ)": -10.1}}, {"form": "[Pb(C₂H₄NO₂)(H₂O)]⁺", "spin": "singlet", "shape": "trigonal pyramidal", "donors": {"amine N of C₂H₄NO₂": 1, "carboxyl O of C₂H₄NO₂": 1, "H₂O": 1}, "free_energy_above_it_with_no_outer_waters_kJ_per_mol": {"ωB97M-V": -8.6, "PBE0-D3(BJ)": -10.0, "r²SCAN-D4": -4.0, "LC-ωPBE-D3(BJ)": -13.6}}], "B3LYP-D4_harmonic_wavenumbers_cm⁻¹": "21 43 48 69 78 87 90 96 121 127 144 165 181 201 218 234 308 352 363 366 386 412 436 496 562 590 709 900 939 1048 1086 1159 1311 1353 1395 1437 1575 1576 1585 1587 1606 3067 3124 3488 3562 3750 3754 3757 3829 3833 3835", "B3LYP-D4_atoms_Å": "Pb 0.000 0.000 0.000; N -1.286 2.077 0.372; C -2.614 2.029 -0.251; C -2.674 1.133 -1.496; O -1.733 0.285 -1.670; O -3.657 1.257 -2.251; H -1.359 2.274 1.372; H -0.722 2.827 -0.035; H -3.330 1.605 0.470; H -2.978 3.031 -0.524; O -1.942 -0.687 1.655; O 1.209 1.311 2.038; O 1.269 1.791 -1.451; H -1.872 -1.623 1.903; H -2.812 -0.607 1.230; H 2.043 0.867 2.263; H 1.473 2.210 1.783; H 0.743 2.004 -2.240; H 2.101 1.430 -1.800", "forms_compared_with_outer_waters": {"about": "Each is from its own search, and as DFT left it. Their free energies are by ωB97M-V and the learned potential's vibrations, and are unsure by about 10 kJ/mol. ", "forms": [{"form": "[Pb(C₂H₄NO₂)(H₂O)₃]⁺", "spin": "singlet", "shape": "square pyramidal", "donors": {"amine N of C₂H₄NO₂": 1, "carboxyl O of C₂H₄NO₂": 1, "H₂O": 3}, "free_energy_kJ_per_mol": 0}, {"form": "[Pb(C₂H₄NO₂)(H₂O)₂]⁺", "spin": "singlet", "shape": "seesaw", "donors": {"amine N of C₂H₄NO₂": 1, "carboxyl O of C₂H₄NO₂": 1, "H₂O": 2}, "free_energy_kJ_per_mol": 8}]}, "its_clusters_with_outer_waters": [{"hydrogen_bonds_given_to_the_outer_waters": 5, "hydrogen_bonds_taken_from_them": 3, "ωB97M-V_charge_on_them_e": 0.22, "B3LYP-D4_bonds_to_the_centre_Å": {"carboxyl O of C₂H₄NO₂": [2.437], "amine N of C₂H₄NO₂": [2.516], "H₂O": [2.621, 2.634, 2.77]}, "ωB97M-V_chemical_potential_less_that_with_no_outer_waters_kJ_per_mol": -4.1}], "the_first_cluster's_B3LYP-D4_atoms_Å": "Pb 0.000 0.000 0.000; N -1.234 2.060 0.751; C -2.682 1.961 0.546; C -3.065 1.045 -0.617; O -2.220 0.166 -0.992; O -4.201 1.171 -1.125; H -1.024 2.265 1.728; H -0.846 2.828 0.202; H -3.142 1.519 1.443; H -3.149 2.945 0.390; O -1.253 -0.627 2.230; O 1.833 1.207 1.690; O 0.735 1.988 -1.541; H -0.839 -0.032 2.896; H -0.948 -1.541 2.456; H 2.695 0.769 1.750; H 1.995 2.085 1.254; H 1.364 1.608 -2.194; H 1.254 2.596 -0.965; O 0.130 -1.190 -2.798; H -0.717 -1.473 -3.210; H 0.564 -1.990 -2.433; O -0.496 -3.815 -0.001; H -1.258 -3.349 -0.425; H 0.304 -3.507 -0.480; O 2.209 0.426 -3.245; H 1.426 -0.181 -3.301; H 2.546 0.539 -4.146; O -2.678 -2.571 -1.125; H -2.590 -2.636 -2.098; H -2.600 -1.602 -0.980; O 3.391 -0.840 -1.089; H 3.161 -0.296 -0.320; H 3.073 -0.325 -1.868; O 0.121 5.111 1.601; H -0.235 4.645 2.404; H -0.650 5.261 1.033; O 0.116 1.235 3.787; H 0.845 1.244 3.117; H 0.522 0.937 4.615; O -4.340 -0.096 -3.558; H -4.316 0.320 -2.657; H -5.215 -0.507 -3.621; O 1.744 -3.006 -1.435; H 2.262 -3.701 -1.869; H 2.381 -2.272 -1.242; O -2.336 -1.936 -3.836; H -3.067 -1.266 -3.791; H -2.424 -2.373 -4.696; O 1.944 3.559 0.382; H 1.284 4.167 0.819; H 2.759 4.071 0.277; O -0.442 -3.204 2.623; H 0.476 -3.268 2.928; H -0.415 -3.457 1.660; O -0.816 3.857 3.808; H -0.470 2.938 3.876; H -0.508 4.320 4.620; O 0.012 5.275 6.064; H 0.977 5.341 6.136; H -0.265 4.869 6.901"}, {"species": "[Pb(C₂H₄NO₂)(OH)(H₂O)]", "spin": "singlet", "coordination_number": 4, "shape": "distorted seesaw", "bonds_to_the_centre": [{"donor": "carboxyl O of C₂H₄NO₂", "B3LYP-D4_lengths_Å": [2.462], "ωB97M-V_bond_orders": [0.29]}, {"donor": "amine N of C₂H₄NO₂", "B3LYP-D4_lengths_Å": [2.498], "ωB97M-V_bond_orders": [0.35]}, {"donor": "OH", "B3LYP-D4_lengths_Å": [2.242], "ωB97M-V_bond_orders": [0.57]}, {"donor": "H₂O", "B3LYP-D4_lengths_Å": [2.755], "ωB97M-V_bond_orders": [0.15]}], "ωB97M-V_charges_e": {"Pb": 1.2, "C₂H₄NO₂": -0.61, "H₂O": 0.08, "OH": -0.67}, "most_positive_proton": {"on": "O", "ωB97M-V_charge_e": 0.42, "B3LYP-D4_bond_length_Å": 0.971}, "ωB97M-V_levels_eV": {"highest filled": -9.529, "lowest empty": 0.782}, "ωB97M-V_dipole_D": 15.29, "ωB97M-V_SMD_solvation_energy_kJ_per_mol": -188.3, "CCSD_T1_diagnostic": 0.0161, "B3LYP-D4_zero_point_energy_kJ_per_mol": 272.9, "symmetry_number": 0.5, "searched": {"relaxations by the learned potential": 176, "constitutions ranked by DFT": 32, "forms that DFT began to relax": 9}, "other_forms": [{"form": "[Pb(C₂H₄NO₂)(OH)]", "spin": "singlet", "shape": "trigonal pyramidal", "donors": {"amine N of C₂H₄NO₂": 1, "carboxyl O of C₂H₄NO₂": 1, "OH": 1}, "free_energy_above_it_with_no_outer_waters_kJ_per_mol": {"ωB97M-V": -4.3, "PBE0-D3(BJ)": -5.0, "r²SCAN-D4": -2.6, "LC-ωPBE-D3(BJ)": -6.2}}, {"form": "[Pb(C₂H₄NO₂)(OH)(H₂O)₂]", "spin": "singlet", "shape": "seesaw", "donors": {"carboxyl O of C₂H₄NO₂": 1, "H₂O": 2, "OH": 1}, "free_energy_above_it_with_no_outer_waters_kJ_per_mol": {"ωB97M-V": 30.9, "PBE0-D3(BJ)": 30.9, "r²SCAN-D4": 24.6, "LC-ωPBE-D3(BJ)": 37.5}}], "B3LYP-D4_harmonic_wavenumbers_cm⁻¹": "3i 42 61 71 102 120 130 138 166 178 222 285 327 362 383 482 556 590 706 710 899 936 1039 1085 1158 1309 1356 1399 1438 1574 1589 1598 3061 3116 3486 3562 3756 3790 3836", "B3LYP-D4_atoms_Å": "Pb 0.000 0.000 0.000; N -2.473 -0.199 -0.289; C -3.126 -0.583 0.966; C -2.273 -1.525 1.826; O -1.020 -1.579 1.591; O -2.849 -2.161 2.733; H -2.625 -0.908 -1.011; H -2.861 0.675 -0.651; H -4.108 -1.052 0.800; H -3.292 0.323 1.569; O -0.687 1.951 -1.820; O -0.376 1.629 1.494; H -1.106 1.368 2.076; H -1.114 2.667 -1.322; H 0.113 2.358 -2.189", "its_clusters_with_outer_waters": [{"hydrogen_bonds_given_to_the_outer_waters": 4, "hydrogen_bonds_taken_from_them": 5, "ωB97M-V_charge_on_them_e": -0.22, "B3LYP-D4_bonds_to_the_centre_Å": {"amine N of C₂H₄NO₂": [2.497], "carboxyl O of C₂H₄NO₂": [2.51], "OH": [2.273], "H₂O": [2.624]}, "ωB97M-V_chemical_potential_less_that_with_no_outer_waters_kJ_per_mol": -14.2}], "the_first_cluster's_B3LYP-D4_atoms_Å": "Pb 0.000 0.000 0.000; N -2.337 0.265 0.838; C -2.638 -0.655 1.938; C -1.921 -2.002 1.821; O -0.922 -2.089 1.042; O -2.337 -2.949 2.535; H -2.970 0.108 0.050; H -2.451 1.241 1.135; H -3.717 -0.842 2.045; H -2.290 -0.209 2.883; O -0.166 2.603 -0.291; O 0.576 0.592 2.118; H 0.371 -0.073 2.806; H -0.794 2.919 0.400; H 0.737 2.876 0.002; O 3.401 -1.552 0.469; H 2.745 -2.169 0.883; H 4.237 -2.040 0.463; O 3.849 0.878 4.490; H 3.669 0.870 3.513; H 4.522 1.562 4.619; O -1.875 -2.490 5.285; H -1.159 -1.830 5.119; H -2.217 -2.667 4.384; O 1.538 -3.219 1.626; H 1.696 -3.144 2.594; H 0.656 -2.811 1.471; O 1.342 1.424 5.557; H 0.930 2.011 4.885; H 2.261 1.281 5.224; O 1.909 -3.068 4.377; H 2.755 -3.198 4.830; H 1.270 -3.720 4.773; O -0.106 -4.678 5.216; H -0.759 -3.954 5.367; H -0.317 -4.979 4.300; O 2.477 3.079 0.367; H 2.696 3.853 0.908; H 2.800 2.301 0.888; O 0.223 -0.893 4.527; H 0.609 -0.107 4.983; H 0.931 -1.577 4.520; O -0.696 -5.154 2.536; H 0.126 -4.827 2.128; H -1.307 -4.375 2.484; O 0.172 2.810 3.385; H 0.837 3.444 3.076; H 0.346 1.960 2.849; O 3.144 0.853 1.864; H 3.387 0.037 1.369; H 2.149 0.733 2.018; O -1.974 3.180 1.732; H -2.398 4.048 1.805; H -1.283 3.157 2.441"}], "run_times": ["a search by a learned potential (OrbMol-v2, with a cheap continuum), with single points by B3LYP-D4 in C-PCM water in PySCF, 2 runs (3 to 22 atoms): 18 to 358 s each on 8 vCPUs (AMD EPYC).", "relaxation of the likeliest forms by B3LYP-D4 in C-PCM water, in PySCF, 4 runs (22 to 28 atoms): 430 to 688 s each on 8 vCPUs (AMD EPYC, Intel Xeon).", "a search by a learned potential (OrbMol-v2, with a cheap continuum), with single points and forces by B3LYP-D4 in C-PCM water in PySCF, 3 runs (25 to 28 atoms): 492 to 789 s each on 8 vCPUs (AMD EPYC, Intel Xeon).", "relaxation of the likeliest forms by B3LYP-D4 in C-PCM water, in PySCF (3 atoms): 17 s on 4 vCPUs (AMD EPYC).", "vibrations by B3LYP-D4 in C-PCM water, in PySCF, 3 runs (3 to 13 atoms): 5 to 437 s each on 4 vCPUs (AMD EPYC, Intel Xeon).", "def2-TZVPD single points in PySCF, in four functionals in SMD water, and in ωB97M-V also in C-PCM and a vacuum, 13 runs (3 to 25 atoms): 11 to 1,102 s each on 4 vCPUs (AMD EPYC, Intel Xeon).", "vibrations by B3LYP-D4 in C-PCM water, in PySCF, 4 runs (15 to 19 atoms): 186 to 342 s each on 16 vCPUs (AMD EPYC).", "a search for forms with more bound waters by a learned potential (OrbMol-v2, with a cheap continuum), with single points by B3LYP-D4 in C-PCM water in PySCF, 2 runs (21 to 25 atoms): 70 to 111 s each on 8 vCPUs (AMD EPYC).", "a search of outer waters by a learned potential (OrbMol-v2, with a cheap continuum), 6 runs (48 to 61 atoms): 596 to 1,229 s each on 32 vCPUs (AMD EPYC, Intel Xeon).", "relaxation with outer waters by B3LYP-D4 in C-PCM water, in PySCF, 6 runs (48 to 61 atoms): 419 to 1,132 s each on 16 vCPUs (AMD EPYC).", "def2-TZVPD single points in PySCF, in three functionals in SMD water, 3 runs (54 to 61 atoms): 668 to 1,213 s each on 32 vCPUs (AMD EPYC, Intel Xeon).", "def2-TZVPD single points in PySCF, in three functionals in SMD water, 3 runs (48 to 52 atoms): 758 to 1,214 s each on 16 vCPUs (AMD EPYC, Intel Xeon).", "vibrations with outer waters by B3LYP-D4 in C-PCM water, in PySCF, 5 runs (54 to 61 atoms): 1,817 to 3,022 s each on 32 vCPUs (AMD EPYC, Intel Xeon)."]}